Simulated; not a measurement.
{"formula": "LaRhPN", "space_group": "P4/nmm", "property": "relaxed structure and formation energy", "method": {"name": "r²SCAN", "program": "dft", "known_error": "On compounds other than oxides and halides in our tests, it missed measured formation enthalpies by 0.06 eV per atom and volumes by 1.6% on average. Its competing phases and elements may have used one too. Put on one zero, their energies agreed within 0.13 meV per atom in nine of ten, but about one magnetic run in fifty ended in another state."}, "notes": ["A learned potential took the relaxation's first steps, and DFT finished it. No distortion of lower symmetry was looked for, except any that an order of spins or orbitals brings, so the crystal may be unstable against one.", "The hull is built from a list of measured and predicted phases of these elements, in the same method. Most of those were relaxed by a learned potential and then loosely by DFT, which in a few left the potential's cell as it was.", "In our tests the cohesive energies of 22 transition metals missed by 0.4 eV per atom on average, and a compound carries its elements' errors in proportion.", "The states at the Fermi level are averaged over about 0.1 eV.", "The formation energy is relative to double hcp La, fcc Rh, black P (measured enthalpies usually start from red P or else from white P, which lies higher) and N₂ molecules.", "Our list of phases has no other structure of this formula, so none was compared."], "structure": {"origin_choice": 2, "cell": {"a": 3.92, "c": 8.229}, "sites": [["La", "2c", 0.25, 0.25, 0.3369], ["Rh", "2a", 0.75, 0.25, 0], ["P", "2c", 0.25, 0.25, 0.8417], ["N", "2c", 0.25, 0.25, 0.6369]], "relaxed_in": "r²SCAN", "before_relaxation": {"source": "a calculated one from the Alexandria database", "space_group": "P4/nmm", "origin_choice": 2, "cell": {"a": 3.944, "c": 8.245}, "sites": [["La", "2c", 0.25, 0.25, 0.3377], ["Rh", "2a", 0.75, 0.25, 0], ["P", "2c", 0.25, 0.25, 0.8405], ["N", "2c", 0.25, 0.25, 0.6356]]}}, "values": {"formation_energy_eV_per_atom": -1.388, "energy_above_hull_meV_per_atom": 0, "cohesive_energy_eV_per_atom": 5.77, "band_gap_eV": 0.0, "states_at_fermi_level_per_eV_per_atom": 0.42, "unenhanced_sommerfeld_coefficient_mJ_per_K2_per_mol_of_atoms": 1.0, "density_g_per_cm3": 7.53, "volume_Å3_per_atom": 15.8, "magnetic_order": "none", "dimensions_of_bonding": 3, "is_polar": false, "nearest_neighbours_Å": {"P–N": 1.68, "Rh–P": 2.35, "La–N": 2.47}, "neighbours": {"La": "5 N (1 at 2.47 and 4 at 2.78 Å), 4 P at 3.14 Å, 4 Rh at 3.40 Å and 8 La (4 at 3.86 and 4 at 3.92 Å)", "Rh": "4 P at 2.35 Å, 4 Rh at 2.77 Å and 4 La at 3.40 Å [RhP₄ tetrahedron]", "P": "1 N at 1.68 Å, 4 Rh at 2.35 Å and 4 La at 3.14 Å", "N": "1 P at 1.68 Å and 5 La (1 at 2.47 and 4 at 2.78 Å)"}, "lowest_mixture_of_other_formulas": [{"formula": "La7Rh17P12", "space_group": "C2/m", "share_of_atoms": 0.529, "formation_energy_eV_per_atom": -1.214, "structure_is_by_analogy": true}, {"formula": "La3PN5", "space_group": "I4/mcm", "share_of_atoms": 0.362, "formation_energy_eV_per_atom": -1.391, "structure_is_from": "OQMD"}, {"formula": "La2P3N7", "space_group": "C2/c", "share_of_atoms": 0.084, "formation_energy_eV_per_atom": -1.26, "structure_is_by_analogy": true}, {"formula": "LaP", "space_group": "Fm-3m", "share_of_atoms": 0.025, "formation_energy_eV_per_atom": -1.823, "structure_is_from": "the Materials Project"}], "energy_above_that_mixture_meV_per_atom": -91}, "notes_on_the_results": {"notes": ["Through its 5 N, La shares edges with 8 La, and corners with 4 La (La–N–La 171°). That count leaves out Rh and P.", "The relaxed crystal is itself among the listed phases, one from Alexandria.", "No lower state came from starting with parallel or opposed spins. The first, coarse run had moments, which died in the relaxation."]}, "run_times": {"relaxation_and_ground_state": ["The learned potential PET-MAD, first guess at the structure, which DFT may not use (8 atoms): 12 s on 4 vCPUs (AMD EPYC).", "r²SCAN single point, 9 runs (8 atoms): from 8 s (294 k-points, light settings) to 19 s (294 k-points, spin-polarised, light settings) on 4 vCPUs (AMD EPYC), summing to 1.8 min.", "r²SCAN single point, 3 runs (16 atoms, spin-polarised, light settings): from 9 s (196 k-points) to 12 s (192 k-points) on 16 vCPUs (AMD EPYC), summing to 31 s.", "r²SCAN relaxation, 2 runs (8 atoms, 294 k-points, spin-polarised): 14 s (6 steps) and 23 s (7 steps) on 16 vCPUs (AMD EPYC).", "r²SCAN single point with band energies (8 atoms, 384 k-points, bands at 178 k-points): 15 s on 4 vCPUs (AMD EPYC).", "Together these used 27 vCPU-minutes."]}}